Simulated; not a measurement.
{"material": "amorphous Si₉₄Zr₆ oxynitride with 91% N", "family": "silicate glasses and oxynitrides", "design": {"base": "Si", "second": "Zr", "second_percent": 6, "third": null, "third_percent": 0, "fourth": null, "fourth_percent": 0, "nitrogen": 91}, "nominal_atomic_percent": {"N": 52.68, "O": 5.21, "Si": 39.59, "Zr": 2.53}, "method": "One cell of this glass, which learned potentials quenched from the melt and DFT then relaxed. One cell's values scatter about the glass's. Springs kept the hot anions from pairing. So fast a quench leaves more disorder than a real glass has, and the composition may really crystallise or unmix. VASP then calculated the cells in r²SCAN+rVV10 at one k-point, without spin. A cell counts as relaxed if no force is over 0.15 eV/Å. A learned potential proposes how the ions follow a strain or a field, and directions in which it slides are pinned. That can leave one cell's modulus a fifth too high. The moduli are Voigt's averages, an upper bound. Neighbours are counted within 1.32 times the cation's usual distance to its three nearest anions, and their means are over the cations. The mean bond length averages each kind of bond's median. The formation energy is from the elements' crystals and molecules, whose runs had their own cutoff and k-meshes, with no correction. The electrons' responses are plain r²SCAN's. The spectrum is of independent electrons on a finer mesh, with the empty bands raised by HSE06's shift. Tauc's line is fitted where α is 30,000 to 200,000 per cm, and no gap is given where it ends well below the cells' lowest transitions. The index is at 633 nm, from ε∞ in a finite field, with that spectrum's dispersion.", "check_against_measurements": {"summary": "Against measurements on dense films and bulk glasses of oxides and oxynitrides, this method's mean error, and its root-mean-square error in a change, were: density 1% low and 5% (45 cases); Young's modulus 18% low and 21% (29 cases); index 1% high and 3% (34 cases); dielectric constant κ 3% low and 37% (76 cases); Tauc gap 13% low and 23% (31 cases, and 1 with no value). Over amorphous materials of all sorts, they were 1% high and 2% for 50 bond lengths, and 1% high and 13% for 53 coordination numbers. No formation energy or thermal conductivity was compared.", "properties": {"density": {"bar": "met", "least_change_taken_as_resolved": "12%"}, "Young's modulus": {"bar": "missed, with an error in a change of 21% (23% among films), against a bar of 11% and 64% for predicting no change", "least_change_taken_as_resolved": "26%"}, "refractive index": {"bar": "missed, with an error in a change of 4.1% among films, against a bar of 3.5% and 19% for predicting no change", "least_change_taken_as_resolved": "7%"}, "dielectric constant κ": {"bar": "missed, with an error in a change of 37% (45% among films), against a bar of 15% and 90% for predicting no change", "least_change_taken_as_resolved": "45%"}, "Tauc gap": {"bar": "missed, with an error in a change of 23%, against a bar of 9% and 39% for predicting no change", "least_change_taken_as_resolved": "26%"}, "mean bond length": {"bar": "missed, with an error in a change of 2.7% among films, against a bar of 2% and 22% for predicting no change", "least_change_taken_as_resolved": "4%"}, "mean coordination number": {"bar": "missed, with an error in a change of 13% (15% among films), against a bar of 10% and 69% for predicting no change", "least_change_taken_as_resolved": "17%"}}}, "atoms_in_the_cell": {"N": 52, "O": 6, "Si": 40, "Zr": 2}, "density_g_per_cm3": 3.215, "youngs_modulus_gpa": 249.62, "mean_coordination": 4.143, "mean_bond_length_angstrom": 1.769, "formation_energy_ev_per_atom": -1.292, "bulk_modulus_gpa": 168.373, "shear_modulus_gpa": 99.616, "failures": [], "structure_from_the_learned_potential": {"cubic_cell_side_angstrom": 10.328, "positions_angstrom": {"N": [[10.098, 8.845, 9.1], [0.147, 5.265, 5.638], [5.19, 2.727, 8.308], [3.354, 4.691, 4.201], [4.319, 7.19, 4.226], [1.425, 10.071, 7.143], [4.02, 8.789, 6.732], [10.091, 1.374, 9.296], [5.247, 9.804, 4.088], [6.178, 1.393, 5.363], [3.677, 7.579, 9.281], [8.091, 0.208, 4.214], [9.173, 2.287, 5.158], [1.284, 6.658, 8.095], [6.755, 4.817, 8.821], [1.737, 7.6, 5.37], [0.349, 6.674, 0.606], [0.484, 4.016, 10.217], [9.187, 5.992, 9.102], [7.725, 6.225, 6.608], [5.529, 4.917, 5.274], [4.634, 2.062, 3.078], [3.183, 4.795, 9.283], [4.505, 8.518, 1.633], [2.582, 3.448, 1.765], [5.647, 9.436, 9.653], [6.04, 3.105, 0.673], [5.629, 6.251, 0.43], [3.193, 0.905, 5.339], [6.046, 5.379, 2.692], [2.173, 0.854, 2.713], [3.981, 0.979, 0.622], [8.305, 5.122, 4.122], [7.371, 7.837, 8.367], [9.733, 7.968, 6.629], [1.277, 2.909, 4.467], [0.538, 10.244, 4.511], [9.668, 7.642, 3.807], [1.63, 8.415, 2.62], [3.558, 6.101, 6.762], [7.298, 2.813, 3.078], [8.045, 5.089, 1.189], [7.702, 2.195, 8.378], [9.14, 0.209, 6.9], [2.382, 2.475, 9.314], [7.718, 7.991, 0.882], [9.929, 10.056, 1.537], [1.613, 10.203, 0.151], [6.424, 0.522, 1.521], [0.044, 2.928, 7.379], [3.702, 0.234, 8.372], [0.861, 5.47, 2.968]], "O": [[7.361, 3.703, 6.38], [8.08, 10.24, 9.75], [2.935, 6.361, 1.347], [3.241, 3.514, 6.78], [7.012, 8.767, 5.873], [6.627, 7.811, 3.044]], "Si": [[0.838, 8.491, 4.183], [6.677, 3.392, 7.834], [3.898, 4.675, 5.856], [7.617, 1.986, 4.516], [0.65, 6.733, 6.479], [1.767, 1.189, 4.347], [9.181, 1.635, 7.859], [0.626, 2.78, 8.989], [9.866, 5.92, 4.091], [4.686, 1.079, 4.488], [0.092, 3.458, 5.725], [1.978, 4.135, 3.363], [2.799, 0.76, 9.701], [0.113, 7.202, 9.288], [8.016, 7.881, 6.754], [2.987, 10.242, 6.797], [10.12, 10.224, 10.146], [4.827, 5.552, 3.846], [6.639, 10.059, 5.028], [7.697, 6.133, 8.331], [2.933, 6.279, 8.371], [3.453, 7.493, 5.729], [7.211, 5.086, 5.534], [9.468, 0.562, 5.251], [1.433, 6.812, 1.921], [5.091, 9.965, 0.938], [6.395, 4.684, 0.163], [7.326, 8.796, 9.757], [0.009, 9.379, 7.466], [9.634, 5.29, 0.259], [6.776, 6.751, 1.651], [4.172, 7.137, 0.556], [7.496, 4.478, 2.775], [4.366, 8.954, 8.468], [3.333, 1.872, 1.991], [3.652, 3.35, 8.361], [6.089, 2.119, 2.072], [1.332, 9.95, 1.813], [5.055, 8.36, 3.278], [2.205, 3.95, 0.167]], "Zr": [[6.336, 1.364, 9.635], [8.495, 9.059, 2.54]]}}, "structure_relaxed_by_dft": {"cubic_cell_side_angstrom": 10.324, "positions_angstrom": {"N": [[10.094, 8.849, 9.097], [0.153, 5.27, 5.638], [5.171, 2.745, 8.297], [3.354, 4.679, 4.201], [4.324, 7.184, 4.229], [1.433, 10.091, 7.15], [4.026, 8.786, 6.732], [10.06, 1.394, 9.301], [5.249, 9.801, 4.082], [6.178, 1.392, 5.354], [3.68, 7.577, 9.278], [8.097, 0.216, 4.204], [9.185, 2.287, 5.155], [1.283, 6.663, 8.094], [6.775, 4.8, 8.815], [1.747, 7.601, 5.37], [0.36, 6.672, 0.608], [0.48, 4.015, 10.227], [9.182, 6.003, 9.117], [7.718, 6.233, 6.601], [5.528, 4.905, 5.277], [4.64, 2.052, 3.06], [3.172, 4.798, 9.279], [4.521, 8.497, 1.632], [2.581, 3.446, 1.771], [5.656, 9.432, 9.646], [6.063, 3.079, 0.657], [5.631, 6.233, 0.422], [3.195, 0.896, 5.33], [6.041, 5.378, 2.69], [2.168, 0.853, 2.708], [3.979, 0.973, 0.615], [8.307, 5.122, 4.121], [7.369, 7.832, 8.368], [9.734, 7.973, 6.621], [1.275, 2.908, 4.463], [0.546, 10.238, 4.511], [9.661, 7.645, 3.81], [1.627, 8.412, 2.614], [3.565, 6.094, 6.766], [7.303, 2.813, 3.08], [8.036, 5.094, 1.194], [7.649, 2.139, 8.334], [9.146, 0.207, 6.894], [2.37, 2.475, 9.31], [7.717, 7.981, 0.888], [9.908, 10.062, 1.548], [1.586, 10.211, 0.145], [6.431, 0.505, 1.524], [0.028, 2.935, 7.382], [3.716, 0.24, 8.375], [0.865, 5.47, 2.967]], "O": [[7.368, 3.698, 6.371], [8.095, 10.236, 9.766], [2.941, 6.349, 1.344], [3.211, 3.511, 6.777], [7.008, 8.791, 5.892], [6.635, 7.798, 3.048]], "Si": [[0.844, 8.491, 4.182], [6.669, 3.387, 7.82], [3.894, 4.666, 5.857], [7.623, 2.0, 4.529], [0.654, 6.739, 6.479], [1.768, 1.189, 4.344], [9.16, 1.632, 7.85], [0.611, 2.784, 8.993], [9.867, 5.923, 4.089], [4.684, 1.08, 4.477], [0.096, 3.464, 5.725], [1.975, 4.131, 3.363], [2.783, 0.756, 9.695], [0.116, 7.212, 9.289], [8.016, 7.889, 6.759], [2.994, 10.243, 6.797], [10.058, 10.235, 10.146], [4.825, 5.542, 3.848], [6.645, 10.063, 5.016], [7.702, 6.127, 8.326], [2.93, 6.282, 8.369], [3.461, 7.485, 5.73], [7.213, 5.088, 5.531], [9.47, 0.559, 5.244], [1.438, 6.809, 1.922], [5.092, 9.952, 0.944], [6.398, 4.666, 0.156], [7.334, 8.787, 9.759], [0.023, 9.381, 7.463], [9.633, 5.293, 0.271], [6.775, 6.741, 1.647], [4.181, 7.125, 0.553], [7.491, 4.478, 2.78], [4.375, 8.948, 8.465], [3.329, 1.866, 1.985], [3.628, 3.358, 8.358], [6.103, 2.106, 2.07], [1.319, 9.951, 1.807], [5.062, 8.352, 3.283], [2.199, 3.962, 0.18]], "Zr": [[6.283, 1.346, 9.599], [8.488, 9.056, 2.54]]}}, "run_times": ["melt and quench on the learned potential PET-MAD-S 1.6 (with VASP's single points, to correct its pressure), 6 runs (100 to 102 atoms): 6,514 to 6,930 s each on 4 vCPUs (AMD EPYC).", "r²SCAN+rVV10 relaxation in VASP, 6 runs (100 to 102 atoms): 202 to 296 s each on 16 vCPUs (AMD EPYC, Intel Xeon).", "r²SCAN response to a field in VASP, 4 runs (100 to 102 atoms): 474 to 1,541 s each on 16 vCPUs (AMD EPYC, Intel Xeon).", "r²SCAN+rVV10 force constants in VASP, 4 runs (100 to 102 atoms): 365 to 477 s each on 16 vCPUs (AMD EPYC).", "r²SCAN+rVV10 elastic constants in VASP, 6 runs (100 to 102 atoms): 622 to 1,457 s each on 16 vCPUs (AMD EPYC, Intel Xeon).", "HSE06 levels in VASP, 4 runs (100 to 102 atoms): 122 to 154 s each on 16 vCPUs (AMD EPYC, Intel Xeon).", "r²SCAN optical spectrum in VASP, 4 runs (100 to 102 atoms): 373 to 548 s each on 16 vCPUs (AMD EPYC, Intel Xeon)."]}